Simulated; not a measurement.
{"formula": "Zn4P6ON12", "space_group": "I-43m", "property": "point defect", "of": {"defect": "N vacancy"}, "method": {"name": "r²SCAN supercell at one k-point, searched from several starting structures in PBEsol, corrected for its size, and set against HSE06's band edges", "program": "VASP 6.6.1, with our DFT code for the band edges and the permittivity, and pydefect 0.10.1 for the correction", "known_error": "Seven anion vacancies' levels were 0.6 eV from measured ones on average; formation energies were 0.5 eV off for Schottky and Frenkel pairs, nearly all in halides, and a like calculation of neutral oxygen vacancies was 0.8 eV off."}, "notes": ["The remaining notes are on the crystal's structure and ground state.", "The gap in r²SCAN is typically 20 to 30% too narrow, by our tests."], "caution": "Some of these results are doubtful; see the notes after them.", "structure": {"cell": {"a": 8.023}, "sites": [["Zn", "8c", 0.1483, 0.1483, 0.1483], ["P", "12d", 0.25, 0.5, 0], ["O", "2a", 0, 0, 0], ["N", "24g", 0.1374, 0.1374, 0.4015]], "relaxed_in": "r²SCAN", "starting_structure": "a calculated one from the Materials Project"}, "values": {"host_band_gap_eV": 4.64, "stable_charges": [1, -1], "further_charges_may_be_stable": true, "transition_levels": [{"charges": "+1/-1", "above_valence_band_eV": 3.0, "below_conduction_band_eV": 1.64}], "formation_energy_with_fermi_level_at_valence_band_top_eV": {"+1": 0.0, "0": 3.15, "-1": 6.0, "-2": 10.75, "-3": 15.48}, "formation_energy_with_fermi_level_in_mid_gap_eV": 2.32, "growth_for_these_energies": {"chemical_potentials_from_elements_at_0_K_eV": {"N": -0.78}, "in_equilibrium_with": ["solid Zn₂PN₃ from the Materials Project", "solid Zn₃(PO₄)₂ from the Materials Project", "solid ZnP₂ from the Materials Project"]}, "capture_of_a_carrier": {"charge_before": -1, "captures": "hole", "zero_phonon_line_eV": 2.84, "relaxation_energy_eV": 0.73, "mean_phonon_energy_meV": 79, "huang_rhys_factor": null, "classical_barrier_to_nonradiative_capture_eV": 1.51, "emission_peak_if_radiative_eV": 2.11, "emission_width_at_300_K_eV": 0.6}}, "ground_state": {"method": "r²SCAN", "program": "our DFT code", "energy_above_hull_meV_per_atom": 0, "magnetic_order": "none"}, "notes_on_the_results": {"notes": ["Charges from +3 to −3 were calculated, in a supercell of 92 atoms whose images lie 11.3 Å apart. There, at one mean-value k-point, away from Γ, VASP relaxed 19 defect structures with PBEsol, and then, with r²SCAN, the best at each charge that the defect held. A relaxation stops, often at its first step in the second functional, once it is predicted to gain under 4 meV more in the first or 8 meV in the second, and that gain is counted. One that runs out of steps may have up to 50 meV left. The size correction (after Kumagai and Oba) uses a static permittivity of 8.6.", "Aligned by the mean electrostatic potential, HSE06's valence-band top lies 0.68 eV below r²SCAN's, and its conduction-band bottom 0.44 eV above r²SCAN's, whose gap is 3.53 eV with the supercell's settings. Unless it is said below, a deep level stays put while those edges move, so its depth changes by that edge's shift.", "The level (+1/−1) takes more than one electron at once (negative U), and there the charge 0 lies 0.16 eV higher.", "At a charge of +1, its 2 nearest P (at first 1.63 Å away) move about 0.1 Å inwards. At a charge of −1, one Zn atom nearby moves 1.1 Å towards the site, and then has 2 N at 2.07 Å and 2 P at 2.41 Å.", "At a charge of −3 it or the atoms near it can rearrange, but the best such structure that was found misses being stable by 0.21 eV where it comes nearest: its 2 nearest P (at first 1.63 Å away) move by under 0.05 Å on average.", "By these energies the crystal can't form from N₂ and O₂ at 1000 K and 1 bar (−1.03 eV for N and −1.10 eV for O), so the growth that needs the least of those gases is taken, whether or not it is the best.", "At a charge of −1 the defect can capture a hole from the valence-band top, which frees 2.84 eV. The atoms then move, by 11.1 amu^½ Å in mass-weighted distance, and give 0.73 eV to phonons, so the emission peaks at 2.11 eV. Of that relaxation, 0.23 eV is the correction for the cell's size, mostly for the ions' polarisation beyond it. The motion and its forces are only those within the cell. By the forces that set off that motion, the phonons' mean energy is 79 meV, and so the Huang–Rhys factor is 9.2. That makes the band 0.57 eV wide at half its height in the cold, and 0.60 eV at 300 K. The two states' parabolas cross 1.5 eV up, which is the classical barrier to capture without light. Any error in HSE06's gap passes into these energies. This capture is at the level (0/−1), 2.84 eV above the valence-band top and 1.79 eV below the conduction-band bottom. That isn't among the levels above, since the state at a charge of 0 misses being stable by 0.16 eV where it comes nearest. In that state, with one unpaired electron and 59% of the atoms' spin on two P, its 2 nearest P (at first 1.63 Å away) move by under 0.05 Å on average. Stiff modes rule the phonons' mean energy, and far softer ones the atoms' motion, so that Huang–Rhys factor can't be trusted. The hole is taken from its band's edge, though by this method it first traps itself in this crystal, by perhaps 0.27 eV, which would lower the zero-phonon line by as much. In our tests in GaN, this method's emission peaks were 0.15 to 0.9 eV too low.", "With the Fermi level at the valence-band top, O on N's site and a distant vacancy of O together cost 3.5 eV less, so there this vacancy may turn into such a pair.", "The size correction reaches 2.1 eV, so the energy at a charge of −3 is less sure. Only the nearest neighbours are listed, so longer bonds may be left out. HSE06 often makes so wide a gap too narrow, by a few tenths of an eV or, in the widest, by over 2 eV, so levels may lie further from one edge or both than is given, and one just inside the true gap may be missed. The edges' error also passes into the formation energies of charged states, and of those with a shallow or localised carrier."]}, "run_times": {"this_property": ["Our DFT code, r²SCAN single point (23 atoms, 32 k-points): 6 s on 4 vCPUs (Intel Xeon 6975P-C).", "Our DFT code, HSE06 single point with band energies (23 atoms, 3×3×3 k-mesh, bands at 4 k-points): 37 s on 16 vCPUs (AMD EPYC).", "Our DFT code, r²SCAN single point with band energies (23 atoms, 5×5×5 k-mesh, bands at 4 k-points): 12 s on 4 vCPUs (Intel Xeon 6975P-C).", "Our DFT code, r²SCAN DFPT Γ-point phonons, permittivity and Born charges with their ground state (23 atoms, 32 k-points, further k-points of its own for the field's response): 49 s on 16 vCPUs (AMD EPYC).", "pydefect, finite-size charge corrections, 21 runs: 2 to 3 s each on 4 vCPUs, summing to 48 s.", "Its runs, timed or not, include those on the perfect crystal, and any on an element, but not those behind its hull of competing phases."]}}